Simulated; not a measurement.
{"formula": "La2Mn2O3Se2", "space_group": "I4/mmm", "property": "pair of antisites", "of": {"defect": "La and Mn on each other's sites", "charge": 0}, "method": {"name": "r²SCAN supercell, relaxed in a fixed cell", "program": "dft", "known_error": "It wasn't checked against measurement; in our tests larger cells changed it by up to 0.52 eV, and may change it by more where the two atoms aren't neighbours or leave their sites."}, "notes": ["Two nearby atoms of unlike elements, from among La and Mn, were exchanged in an antiferromagnetic supercell of 81 atoms that repeats every 12.3 Å, and all atoms were relaxed in the fixed cell.", "Only the neutral defect was calculated, though in a crystal with a gap a charged one may cost less.", "The remaining notes are on the crystal's structure and ground state.", "r²SCAN can choose the wrong magnetic order, or give one to a crystal that really has none."], "caution": "Some of these results are doubtful; see the notes after them.", "structure": {"cell": {"a": 4.11, "c": 19.154}, "sites": [["La", "4e", 0, 0, 0.1867], ["Mn", "4c", 0, 0.5, 0], ["O", "2a", 0, 0, 0], ["O", "4d", 0, 0.5, 0.25], ["Se", "4e", 0, 0, 0.401]], "relaxed_in": "r²SCAN", "starting_structure": "a calculated one from the Materials Project"}, "values": {"energy_to_exchange_two_nearby_atoms_eV": 3.16}, "ground_state": {"method": "r²SCAN", "program": "dft", "energy_above_hull_meV_per_atom": 0, "magnetic_order": "antiferromagnetic"}, "notes_on_the_results": {"notes": ["The pair is La–Mn (4.12 Å), whose exchange takes 3.16 eV.", "The mean distance to the atoms that were nearest to each site goes from 2.39 to 2.11 Å with Mn on La's site (4 O) and from 2.05 to 2.28 Å with La on Mn's site (2 O). The distances that shorten by 0.4 Å or more, to under 3.6 Å, are 4 La–Mn from 3.78 to 3.37 Å and 1 Mn–Se from 4.10 to 3.33 Å. One Mn atom moves by 0.8 Å.", "The exchanged atoms' moments: Mn +4.1 μB, against +3.9 on its own site. Each is counted in a sphere whose size follows the atom's shortest bond, so part of a change can come from that. The crystal's gap in r²SCAN is 1.31 eV, and the swap leaves no level deep in it, and no free electrons or holes.", "A learned potential (PET-OMat) gave DFT its first guess. It finds the crystal itself ready to distort, which may be its own error, so it didn't look for other minima, and one may be lower.", "The remaining notes are on the crystal's structure and ground state.", "Without a U, the gap in r²SCAN of a compound with moments on an open d shell can be several times too narrow."]}, "run_times": {"this_property": ["The learned potential PET-OMat, relaxations of a supercell with an antisite pair (81 atoms, 1 defect position): 62 s on 16 vCPUs (AMD EPYC).", "r²SCAN relaxation in a fixed cell, 2 runs (81 atoms, 9 k-points, spin-polarised): 1.9 min (5 steps) and 2.8 min (7 steps) on 16 vCPUs (AMD EPYC).", "r²SCAN single point, 2 runs (81 atoms, spin-polarised): 80 s (9 k-points) and 2.0 min (16 k-points) on 16 vCPUs (AMD EPYC).", "r²SCAN single point, 2 runs (9 atoms, spin-polarised): 12 s (81 k-points) and 14 s (144 k-points) on 4 vCPUs (AMD EPYC).", "Together these used 2.5 vCPU-hours.", "Its runs, timed or not, include those on the perfect crystal."]}}